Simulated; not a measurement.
{"material": "amorphous Si₇₃La₂₇ oxide", "family": "silicate, aluminate and oxynitride glasses", "design": {"Al": 0, "Mg": 0, "Sr": 0, "La": 27, "Y": 0, "Sc": 0, "Ta": 0, "Ti": 0, "nitrogen": 0}, "nominal_atomic_percent": {"Si": 25.48, "La": 9.42, "O": 65.1}, "method": "A learned potential (a NEP fitted to r²SCAN) cooled 16 melts of about 401 atoms from 3930 K at 7 K/ps in LAMMPS. Anions were kept from pairing in the melts, and any percentage of N in the name is of the anions. The densities and neighbours are the potential's, at 300 K, over the 16 that stayed amorphous. The mean coordination counts the anions around a cation, which lie within 3.2 Å of La and 2.1 Å of Si. The neighbours are counted in the same way. The rest are means over small cells, which the potential quenched faster. r²SCAN in the DFT code relaxed the atoms without spin, in a cell whose volume the potential had set, and HSE06 was run on the result. A gap lies between a cell's highest filled and lowest empty levels at Γ, so tail and defect states count. The formation energy is from the elements' crystals and O₂ and N₂ molecules, with no correction. The quench is many orders of magnitude faster than any real melt's, and the glass has no hydrogen or pores, so a deposited film may be denser or lighter. This composition may crystallise or unmix when it is really melted.", "check_against_measurements": {"summary": "This method's density was compared with 56 measurements on bulk silicate, aluminate and oxynitride glasses, of which 23 were new after the potential's last refit. It was 4% low on average and 11% low at worst, in the only glass with Ta, and a change between two glasses was off by 3.7% (root mean square). Only one glass had Ti, and every one with nitrogen also had Mg, Sr, Sc, Y or La. The number density is the same quantity over the known mean mass, so it has the same errors. No deposited film was compared, and nor was any gap, formation energy or coordination number.", "properties": {"density": {"bar": "met", "least_change_taken_as_resolved": "8%"}, "number density": {"bar": "met", "least_change_taken_as_resolved": "8%"}}}, "density_g_per_cm3": {"mean": 3.371, "standard_error": 0.012}, "atoms_per_nm3": {"mean": 66.158, "standard_error": 0.221}, "mean_coordination": {"mean": 4.754, "standard_error": 0.01}, "formation_energy_ev_per_atom": {"mean": -3.123, "standard_error": 0.011}, "r2scan_gap_ev": {"mean": 4.513, "standard_error": 0.075}, "hse06_gap_ev": {"mean": 5.771, "standard_error": 0.098}, "each_glass_density_g_per_cm3": [3.426, 3.368, 3.356, 3.399, 3.367, 3.381, 3.334, 3.304, 3.391, 3.356, 3.318, 3.443, 3.398, 3.301, 3.33, 3.469], "neighbours": {"La": {"O": {"number": 6.784, "distance_angstrom": 2.562}}, "Si": {"O": {"number": 4.001, "distance_angstrom": 1.63}}}, "small_cells": {"asked": 6, "relaxed": 6, "with_hse06": 6, "whose_relaxation_ended_early": 0, "with_crystalline_order": 0}, "run_times": ["a learned potential's quench at 7 K/ps in LAMMPS, 4 melts to a run, 4 runs (401 atoms): 4,467 to 4,657 s each on 4 vCPUs (AMD EPYC, Intel Xeon).", "a learned potential's quench of 6 small cells in LAMMPS (80 atoms): 270 s on 4 vCPUs (Intel Xeon).", "r²SCAN relaxation, 6 runs (78 to 83 atoms): 27 to 140 s each on 16 vCPUs (AMD EPYC, Intel Xeon).", "r²SCAN single point, 6 runs (78 to 83 atoms): 6 to 14 s each on 16 vCPUs (AMD EPYC, Intel Xeon).", "HSE06 single point, 6 runs (78 to 83 atoms): 15 to 59 s each on 16 vCPUs (AMD EPYC, Intel Xeon)."]}